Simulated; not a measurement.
{"formula": "Gd4B4O11F2", "space_group": "C2/c", "property": "refractive index and optical absorption", "method": {"name": "r²SCAN by independent particles, moved to HSE06's gap, without excitons, local fields, phonons or spin–orbit coupling", "program": "dft", "known_error": "We have no test on magnets, and in our tests on 54 other crystals with direct gaps over 1.2 eV, it missed the refractive index measured below the gap by 3% on average."}, "notes": ["In a magnet one shift for all transitions is crude, and those within an ion's own shell, which colour many such crystals, are missing. r²SCAN misplaces the f levels of Gd, so the transitions from or to them are unreliable.", "The onsets share the error of HSE06's gap. In our tests on 19 crystals other than halides to which it gave over 6 eV, HSE06 missed the measured gap, mostly an edge of absorption, by 0.65 eV on average, and was usually too narrow.", "Coordinates of k are in the reciprocal axes of the conventional cell.", "The remaining notes are on the crystal's structure and ground state.", "The gap in r²SCAN is typically 20 to 30% too narrow, by our tests.", "r²SCAN can choose the wrong magnetic order, or give one to a crystal that really has none."], "caution": "The crystal's structure or ground state is in some doubt; see the notes after the results.", "values": {"refractive_index_at_long_wavelengths": 1.8, "electronic_permittivity": 3.23, "refractive_index_at_589_nm": 1.81, "refractive_index_at_589_nm_by_polarisation": {"nearly perpendicular to the bc plane": 1.8, "along b": 1.81, "at 5° from c": 1.83}, "birefringence_at_long_wavelengths": 0.031, "birefringence_at_589_nm": 0.032, "abbe_number": 81, "onset_of_direct_absorption_at_1_per_μm_eV": 7.25, "onset_above_band_gap_eV": 0.16, "onset_of_direct_absorption_at_10_per_μm_eV": 7.48, "direct_absorption_at_589_nm_per_μm": 0, "efficiency_of_an_ideal_solar_cell_0.5_μm_thick_by_direct_absorption_percent": 0.0}, "structure": {"cell": {"a": 13.598, "b": 4.638, "c": 13.734, "beta": 91.19}, "sites": [["Gd", "8f", 0.0591, 0.0208, 0.3705], ["Gd", "8f", 0.2202, 0.0181, 0.13], ["B", "8f", 0.0931, 0.4767, 0.214], ["B", "8f", 0.0955, 0.454, 0.5247], ["O", "4e", 0, 0.3467, 0.25], ["O", "8f", 0.0796, 0.1648, 0.535], ["O", "8f", 0.0877, 0.3686, 0.1057], ["O", "8f", 0.0989, 0.2206, 0.7246], ["O", "8f", 0.1144, 0.4402, 0.9343], ["O", "8f", 0.1742, 0.3153, 0.257], ["F", "8f", 0.2305, 0.0247, 0.4232]], "relaxed_in": "r²SCAN", "starting_structure": "a calculated one from the Materials Project"}, "ground_state": {"method": "r²SCAN", "program": "dft", "energy_above_hull_meV_per_atom": 16, "magnetic_order": "antiferromagnetic", "kind_of_order_is_decided_in_this_method": false}, "notes_on_the_results": {"notes": ["Every transition is moved up by 2.58 eV, which makes the least direct gap 7.22 eV, as in HSE06. The band gap in HSE06 is 7.09 eV, and without phonons nothing is absorbed between the two.", "The transition across r²SCAN's least direct gap, at a point near k = (1, 0.07, 0), is weak: its Kane energy 2|p|²/m is 0.09 eV, as a mean over polarisations. Several states lie at each end, and the Kane energy is summed over those at one end. The first transition at that point whose mean Kane energy is 1 eV or more lies 2.87 eV higher.", "The polarisations' onsets lie close together: their spread, from where one reaches 1 per μm to where all do, is 0.04 eV.", "Up to 14 eV, the mean ε₂, smoothed by 0.1 eV, has peaks of 0.69 at 8.1 eV and 5.0 at 12.0 eV.", "The remaining notes are on the crystal's structure and ground state.", "The magnetic order is undecided, since the lowest states are too close to rank with confidence.", "The gap depends on the order: in r²SCAN and on the same k-points, another state, with a net moment of 7.0 μB per formula unit, has a gap that is 0.06 eV narrower."]}, "run_times": {"this_property": ["HSE06 single point with band energies (42 atoms, 15 k-points, bands at 8 k-points, spin-polarised): 2.6 min on 16 vCPUs (AMD EPYC).", "r²SCAN single point with independent-particle optics (42 atoms, 96 k-points, 364 bands, k·p interpolation between the k-points, spin-polarised): 5.1 min on 16 vCPUs (AMD EPYC).", "r²SCAN single point with independent-particle optics (42 atoms, 96 k-points, 1 k-point for the optics, 166 empty bands, spin-polarised): 4.5 min on 16 vCPUs (AMD EPYC).", "Together these used 3.3 vCPU-hours."]}}